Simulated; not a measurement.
{"material": "amorphous In₅₂Sn₂₈Zn₂₀ oxide", "nominal_atomic_percent": {"In": 20.47, "O": 60.63, "Sn": 11.02, "Zn": 7.87}, "how_its_cells_were_made": "The learned potential PET-MAD-S 1.6 cooled 6 melts of about 100 atoms (starting temperature 3300 to 4200 K) at 73 to 93 K/ps, with its pressure corrected to DFT's, to 45% of their starting temperature, and then to 300 K in a few ps. VASP, in r²SCAN+rVV10 without spin, then relaxed each glass's atoms and volume at 0 K. Springs kept the hot anions from pairing. So fast a quench leaves more disorder than a real glass has, and the composition may really crystallise or unmix.", "cells": 6, "density": {"method": "The volume that VASP's r²SCAN+rVV10 gave after the learned potential's quench.", "known_error": "It was 4% from the measured density (root mean square) in 45 oxide glasses and dense films.", "g_per_cm3": 6.58}, "thermal_conductivity": {"method": "Calculated by the harmonic theory of Allen and Feldman, in r²SCAN+rVV10 without spin, by our plane-wave PAW DFT code. That relaxed each cell's atoms again at its volume, to 0.003 eV/Å, and found its force constants by perturbation theory, at 500 eV and Γ. They were interpolated to 4×4×4 wavevectors, with the long-ranged forces of the Born charges. A mode's diffusivity sums its couplings to the others by the heat flux, and we gave that sum's delta function a Gaussian's standard deviation of 0.99 to 1 meV, which is four spacings of the lower half of the modes. The modes have Bose–Einstein statistics, and the structure is frozen at every temperature. Anharmonicity, the long free paths of sound waves, any electrons' heat and a film's interfaces are left out.", "known_error": "It usually reads low, and it failed its check on films. For about 55 bulk oxide glasses at room temperature, it gave a median 0.8 of the measured value, and 0.65 to 1.1 for eight in ten. About a quarter of those were measured as diffusivities, which we multiplied by our own heat capacities. For 19 oxide and nitride films the median was 0.8 too, but that range was 0.5 to 1.6, and it predicted the changes between one laboratory's films no better than assuming none. In–Zn and In–Ga–Zn oxides read 0.45 to 0.75, and no oxide of Hf or Zr could be checked. Other temperatures are nearly unchecked, and the cold values can be much lower still, as Si₃N₄'s was at 100 K.", "numerical_tests": "In tests on three to fourteen oxide cells each, other k-points, a higher cutoff or HSE06 moved the value at 300 K by under 2%. Twice the atoms moved Al₂O₃'s by 2%, and SiO₂'s by −1 ± 8%. VASP's force constants, with our own sum, agreed within 3% in two cells.", "cautions": ["Some of these results are doubtful; see the notes after them."], "at_300_k_w_per_m_k": 0.782, "its_standard_error_over_the_cells": 0.01, "by_cell_at_300_k_w_per_m_k": {"1": 0.78, "2": 0.761, "3": 0.761, "4": 0.758, "5": 0.83, "6": 0.804}, "thermal_diffusivity_at_300_k_mm2_per_s": 0.312, "by_temperature_w_per_m_k": {"100 K": 0.444, "150 K": 0.58, "200 K": 0.674, "250 K": 0.738, "300 K": 0.782, "400 K": 0.836, "500 K": 0.865, "600 K": 0.882}, "notes_on_the_results": {"cautions": ["In cell 1, the Bragg reflections are near or over our limit for a glass, so there may be some crystalline order."]}}, "minimum_thermal_conductivity": {"method": "Cahill and Pohl's formula, for comparison, with the speeds of sound from Voigt's averages of VASP's r²SCAN+rVV10 elastic constants. For those a learned potential proposed how the ions follow a strain.", "known_error": "For about 75 oxides and nitrides, the value at 300 K was a median 1.0 times the measured one, and 0.7 to 1.6 for eight in ten. Such cells' Young's moduli average about a fifth under the measured ones, so the speeds are probably a tenth low.", "longitudinal_and_transverse_speeds_km_per_s": [5.06, 2.56], "at_300_k_w_per_m_k": 0.92, "at_high_temperature_w_per_m_k": 1.0}, "thermodynamics": {"method": "Our harmonic sums over the same r²SCAN+rVV10 modes of our DFT code, at constant volume.", "known_error": "They weren't checked against measurements. They leave out anharmonicity, expansion, the glass transition and the configurational entropy.", "heat_capacity_j_per_g_k": {"100 K": 0.172, "150 K": 0.248, "200 K": 0.307, "250 K": 0.35, "300 K": 0.381, "400 K": 0.419, "500 K": 0.44, "600 K": 0.453}, "vibrational_entropy_at_300_k_j_per_k_and_mole_of_atoms": 21.8, "zero_point_energy_mev_per_atom": 62.2}, "vibrations": {"method": "Our sums over the same harmonic r²SCAN+rVV10 modes and Allen–Feldman diffusivities of our DFT code, with the cells pooled. A participation ratio is 1 where all atoms share a mode's energy equally.", "known_error": "They weren't checked against measurements. In four cells of various glasses, VASP's wavenumbers agreed within about 5 cm⁻¹ (root mean square). So small a cell describes the lowest band poorly, and overstates a localised mode's participation ratio.", "columns": ["per cent of the modes", "their mean diffusivity in mm²/s", "per cent of the conductivity at 300 K", "their mean participation ratio at Γ", "per cent of the infrared intensity at Γ, by the Born charges of every cell"], "by_wavenumber_per_cm": {"0 to 50": [1.8, 0.872, 6.3, 0.19, 0.2], "50 to 100": [9.4, 0.458, 17.4, 0.28, 1.3], "100 to 150": [12.2, 0.41, 19.8, 0.32, 2.3], "150 to 200": [10.1, 0.379, 14.7, 0.37, 4.3], "200 to 250": [8.9, 0.277, 9.2, 0.38, 6.0], "250 to 300": [7.2, 0.196, 5.0, 0.35, 7.5], "300 to 350": [6.3, 0.193, 4.1, 0.28, 11.1], "350 to 400": [6.2, 0.223, 4.3, 0.25, 15.0], "400 to 450": [6.3, 0.256, 4.7, 0.26, 14.5], "450 to 500": [6.6, 0.254, 4.5, 0.27, 11.9], "500 to 550": [6.3, 0.25, 3.9, 0.26, 9.3], "550 to 600": [6.2, 0.217, 3.0, 0.23, 6.0], "600 to 650": [5.3, 0.179, 1.9, 0.18, 5.0], "650 to 700": [4.3, 0.12, 0.9, 0.12, 3.5], "700 to 750": [2.2, 0.059, 0.2, 0.06, 1.6], "750 to 800": [0.8, 0.018, 0.0, 0.03, 0.5]}}, "dielectric_response": {"method": "Perturbation theory in r²SCAN+rVV10 by our DFT code, on a shifted 2×2×2 mesh, with the ions' part from the harmonic modes at Γ. One soft mode can dominate that part in a cell, so these are medians over every cell.", "known_error": "These weren't themselves checked against measurements. In 356 oxide cells both constants were a median 2% above those of a method in VASP, whose static constant erred by about 25% against measured oxides. That one was 1.6 to 1.8 times too high for five of nine films with much La or Zr, and only 0.4 to 0.6 of the four highest measured constants, those of Nb₂O₅, SrTa₂O₆, LaLuO₃ and a bismuth borate.", "electronic_dielectric_constant": 4.38, "static_dielectric_constant": 15.6, "mean_born_charges_e": {"In": 3.28, "O": -2.11, "Sn": 3.99, "Zn": 2.16}}, "run_times": ["r²SCAN+rVV10 relaxation, perturbation theory with a field and Allen–Feldman sums in our DFT code, 6 runs (97 to 104 atoms): 588 to 734 s each on 16 vCPUs (AMD EPYC)."]}